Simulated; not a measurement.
{"formula": "K3TaF8", "space_group": "P6_3mc", "property": "core-level binding energy in X-ray photoemission", "of": {"line": "K 2p3/2"}, "method": {"name": "HSE06 without the valence electrons' spin–orbit coupling, with a core electron taken out of one atom in a supercell of 96 atoms, and the valence electrons relaxed (ΔSCF)", "program": "dft", "known_error": "In our tests without moments, this calculation in HSE06 missed 25 measured lines of B to Ti by 0.45 eV on average, mostly on the low side."}, "notes": ["The hole leaves the supercell charged. The DFT code adds 0.81 eV for its periodic images, with the electrons' permittivity of 2.1 that it gives in r²SCAN.", "Counted from the valence band's top, an energy tells as much of that top as of the atom's charge, and a spectrum that is counted from the Fermi level would lie higher.", "The energies are the calculation's own, with no measured line to set their scale. In the supercell, the DFT code's search for a lower state of the electrons was off. Satellites, vibrations and surfaces are left out.", "The remaining notes are on the crystal's structure and ground state.", "The gap of a halide in r²SCAN is typically 25 to 35% too narrow, by our tests."], "structure": {"cell": {"a": 8.227, "c": 6.242}, "sites": [["K", "6c", 0.1542, 0.8458, 0], ["Ta", "2b", "1/3", "2/3", 0.4953], ["F", "2a", 0, 0, 0.258], ["F", "2b", "1/3", "2/3", 0.8099], ["F", "6c", 0.2008, 0.7992, 0.5733], ["F", "6c", 0.438, 0.562, 0.2889]], "relaxed_in": "r²SCAN", "starting_structure": "a measured one from the Crystallography Open Database"}, "values": {"binding_energy_from_the_valence_band_top_eV": 289.05, "counted_from": "the valence band's top"}, "ground_state": {"method": "r²SCAN", "program": "dft", "energy_above_hull_meV_per_atom": 0, "magnetic_order": "none"}, "notes_on_the_results": {"notes": ["The same calculation in plain r²SCAN gives 292.71 eV. Part of that difference is the core's own, and alike in all of the element's crystals."]}, "run_times": {"this_property": ["HSE06 single point (24 atoms, 12 k-points): 20 s on 16 vCPUs (AMD EPYC).", "r²SCAN DFPT permittivity and Born charges with their ground state (24 atoms, 36 k-points, further k-points of its own for the field's response): 14 s on 16 vCPUs (AMD EPYC).", "pydefect, image-charge correction: 2 s on 4 vCPUs (AMD EPYC).", "HSE06 ΔSCF core-level binding energy from a ground state and a spin-polarised core-hole run (96 atoms, 3 k-points): 14 min on 32 vCPUs (AMD EPYC).", "r²SCAN single point (24 atoms, 12 k-points): 12 s on 4 vCPUs (AMD EPYC).", "r²SCAN ΔSCF core-level binding energy from a ground state and a spin-polarised core-hole run (96 atoms, 3 k-points): 1.8 min on 16 vCPUs (AMD EPYC).", "Together these used 8.2 vCPU-hours."]}}